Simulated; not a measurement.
{"property": "binding of a point defect to a dislocation", "host": "InP", "host_structure": "zinc-blende", "dislocation": "perfect 60° dislocation", "burgers_vector": "1/2⟨110⟩, 4.18 Å long", "line": "⟨110⟩", "glide_plane": "{111}", "core": "In core", "form": "glide set, with a 5/7 ring and a single period (rings as seen along the line)", "defect": "interstitial Ni", "series": ["Interstitials at the perfect 60° dislocation (In core) in InP, by defect", "Interstitial Ni at the dislocations of InP, by dislocation"], "definition": "The defect's energy in the perfect crystal less that at its best place found at the core, each over the same cell without it, so that a positive value means attraction. The defect is defined by the atoms added and removed, and may take any shape. The main value has the Fermi level at the middle of each method's own gap, and on each side the charge that HSE06 makes stable there, among those found. The cores' own bands keep their filling.", "cell": "A periodic cell of 576 atoms, 16.7 Å long along the line, has two straight dislocations of opposite sign. Each lies 20 Å from the nearest other, and the cell was strained to cancel its mean stress, except along the line. They were begun undissociated, and the cell is too small for widely split partials. The two cores are chemically unlike, and can carry opposite charges, which shifts each one's electrostatic potential. One dislocation takes the defect.", "method": "Plane-wave PAW DFT in our DFT code, at 0 K, with no vibrations or spin–orbit coupling. Every run has a cutoff of 330 eV (the middle of its fade, and below the program's default for many elements) and Gaussian smearing of 0.01 eV. r²SCAN relaxed the structures, at its own lattice. The values in HSE06 and a dielectric-dependent r²SCAN hybrid (10.3% exact exchange, which is 1/ε∞ in r²SCAN) are single points on those. Each supercell's energy follows our DFT code's search for lower electronic states, magnetic ones included. The reference is a perfect supercell of 576 atoms with the same length along the line. Forces are under 0.02 eV/Å, at the k-point (¼, ¼, ¼). Charged cells have Kumagai and Oba's correction, with r²SCAN's static permittivity (a mean of 12.7), and the two cells are aligned by the potential at the atoms farthest from the cores. A charge counts only where our own test finds its carriers bound to the defect, and not spread through the cell or along a core. A carrier that only a hybrid's own relaxation would trap is missed.", "search": "At the core the learned potential PET-OMat made 96 relaxations, from unlike hollows and other places and from random leaps. At each charge of the main search another learned potential relaxed 76 starts. In 224 more in all, the interstitial had changed places with a near atom. DFT relaxed 35 structures: the lowest of those, and at other charges its own lowest and some with a bond opened, and some for their likeness to the crystal's best. The perfect crystal was searched likewise, with 9 in DFT.", "known_errors": "This kind of calculation missed its small check against measurements. In Si, r²SCAN binds neutral O 44% and neutral B 90% more strongly than measured, and neutral Au 53% more weakly, though measurements average over sites. A weaker check of sites, mostly against images of nitride alloys, passed with 9 of 10: in eight cases in GaN, AlN and diamond (four from one experiment) r²SCAN puts the solute on the observed side of the core, as its size alone would, and in GaN it picks the dislocation that gathers more Al, but not the one that gathers more Mg. Binding energies in other hosts, and the charge levels, are unchecked. In 15 repeats, a cell with 1.8 times the atoms changed r²SCAN's binding by 0.025 eV (3%) on average, and by up to 0.08 eV (20%) for a charged dopant in GaAs. In 5, a longer line changed it by 0.016 eV (1%) on average. In 29 random cases, two searches from different seeds, one twice as wide and neither with exchanges of atoms, gave main values within 0.05 eV in 25. For a vacancy and an interstitial in SiC they differed by 0.6 and 0.7 eV (19 and 66%). In 6 cases the energy at some charge differed by over 0.1 eV, so the other charges and the levels are less sure. On 67 bindings in 14 semiconductors, r²SCAN in VASP differed by 0.024 eV (2%) on average, and at most by 0.18 eV (43%), for Cu in InP. That leaves out five in which VASP ended in another spin state, and those in which it gave no value. In 58 tests of r²SCAN, PBEsol and RPBE on small cells, these settings gave forces within 0.5% of those at 600 eV with the default cores.", "doubts": ["A charged defect's binding here includes the electrostatic potential of a charged line, which depends on the distance to the other core, and in a real crystal on its screening."], "charge": {"at_the_core": 1, "in_the_perfect_crystal": 1}, "binding_energy_eV": {"r²SCAN": 0.39, "HSE06": 0.21, "dielectric-dependent r²SCAN hybrid": 0.27}, "agreement": "All find attraction. They span 0.18 eV, or 62% of their mean size.", "by_charge": {"+2": {"r²SCAN at the core": "leaves holes in a band", "r²SCAN in the perfect crystal": "4 P at 2.39–2.48 Å, 2.0 μB, and metastable, as freeing carriers to a band gains 0.22 eV"}, "+1": {"r²SCAN at the core": "3 P + 3 In at 2.28–2.73 Å, 1.0 μB", "r²SCAN in the perfect crystal": "3 P + 3 In at 2.27–2.75 Å, 1.0 μB", "binding_eV": {"r²SCAN": 0.39, "HSE06": 0.21}}, "0": {"r²SCAN at the core": "2 P + 2 In at 2.14–2.56 Å, 0.0 μB", "r²SCAN in the perfect crystal": "3 P + 3 In at 2.34–2.64 Å, 0.0 μB", "binding_eV": {"r²SCAN": 0.66, "HSE06": 0.53}}, "−1": {"r²SCAN at the core": "2 P + 3 In at 2.23–2.65 Å, 1.0 μB", "r²SCAN in the perfect crystal": "not calculated"}, "−2": {"r²SCAN at the core": "2 P + 3 In at 2.19–2.60 Å, 0.0 μB, but not stable while the clean core is neutral, so the core itself may hold these carriers", "r²SCAN in the perfect crystal": "not calculated"}}, "charge_levels": {"about": "Transitions between the charges that count, in eV above the perfect crystal's valence edge, so with no shallow, hydrogen-like ones. HSE06 has only the charges that r²SCAN makes stable, or nearly so, in or near its gap, at the core or in the crystal. The core's are given only within the window in which the clean core stays neutral, as judged by the clean array's bands and by opening or forming a bond to trap two carriers, with like trials of one.", "r²SCAN": {"crystal's_gap": 1.03, "in_the_perfect_crystal": {"+1/0": 0.49}, "window": [0.22, 0.89], "at_the_core": "none found", "binding_eV_with_the_Fermi_level_at_the_window's_ends": [0.39, 0.66]}, "HSE06": {"crystal's_gap": 1.36, "in_the_perfect_crystal": {"+1/0": 1.09}, "window": [0.24, 1.2], "at_the_core": {"+1/0": 0.77, "0/−1": 0.88}, "binding_eV_with_the_Fermi_level_at_the_window's_ends": [0.21, 0.84]}}, "by_place": {"about": "r²SCAN's binding at each unlike place that it relaxed, with the charge 0 there and in the perfect crystal.", "columns": ["x from the core's middle (Å)", "y", "the clean site's volume (% over the crystal's)", "nearest atoms", "binding (eV)"], "rows": [[-1.4, 1.6, 1.6, "2 P + 2 In at 2.14–2.56 Å", 0.66], [0.4, -3.3, 10.1, "2 P + 1 In at 2.15–2.39 Å", 0.59], [-3.3, -1.6, 2.1, "2 P + 1 In at 2.12–2.45 Å", 0.51], [5.0, -0.2, -0.2, "3 P + 3 In at 2.26–2.72 Å", 0.45], [-4.0, -1.4, 2.1, "3 P + 2 In at 2.26–2.59 Å", 0.42], [-4.5, -0.2, -0.7, "3 P + 3 In at 2.24–2.80 Å", 0.41], [2.2, 1.4, 3.2, "2 P + 4 In at 2.22–2.77 Å", 0.29], [-3.2, -3.4, 6.5, "2 P + 1 In at 2.18–2.41 Å", 0.26]]}, "structures_in_r²SCAN": {"about": "Of the main states. Atoms are given in Å from the guest, with z along the line, and at the core y normal to {111}. The crystal's nearest neighbours are 2.56 Å apart. An interstitial's clean site is the six nearest atoms of the clean cell. A Löwdin charge depends on its basis, and suits only a comparison of the two places.", "clean_core": {"period_ang": 4.18, "in_8.35_ang_of_line": {"rings_of_3_4_5_or_7_atoms": {"5": 2, "7": 6}, "atoms_without_their_four_usual_neighbours": {"In bonded to 1 In and 2 P": 2, "In bonded to 1 In and 3 P": 2}}, "shortest_and_longest_bonds_ang": {"In–P": [2.48, 2.73], "In–In": [2.75, 2.75]}, "least_and_greatest_bond_angle_deg": [92, 144]}, "at_the_core": {"ang_from_the_core's_middle": 4.8, "side": "level with its middle", "clean_site's_Voronoi_volume_percent_over_the_crystal's": -0.2, "electron's_potential_energy_at_the_clean_site_over_the_far_atoms'_eV": -0.05, "nearest_atoms": "3 P + 3 In at 2.28–2.73 Å", "host_atoms_that_moved_over_0.3_bonds": 0, "Lowdin_charge_e": 0.63, "moment_added_to_the_cell_muB": 1.0, "guest's_Hirshfeld_moment_muB": 0.52, "charge_correction_eV": 0.05, "atoms": ["Ni 0.00 0.00 0.00", "P -1.22 -0.03 -1.93", "P 2.32 -0.06 -0.04", "P -1.23 -0.03 1.98", "In -2.36 1.26 0.12", "In 1.35 1.05 2.08", "In 1.35 1.02 -2.14", "In 1.54 -2.58 -0.17", "P -0.95 -3.41 -0.24", "In -2.15 -2.49 1.83", "In -2.13 -2.48 -2.33", "P -1.72 3.70 0.29", "P 1.77 3.52 -1.96", "In 0.68 4.44 0.14", "P 1.77 3.54 2.22"]}, "in_the_perfect_crystal": {"nearest_atoms": "3 P + 3 In at 2.27–2.75 Å", "host_atoms_that_moved_over_0.3_bonds": 0, "Lowdin_charge_e": 0.66, "moment_added_to_the_cell_muB": 1.0, "guest's_Hirshfeld_moment_muB": 0.64, "charge_correction_eV": 0.05, "atoms": ["Ni 0.00 0.00 0.00", "P -1.53 1.09 -1.27", "P 1.97 1.09 0.73", "P -0.37 -2.22 0.74", "In -1.61 -1.58 -1.46", "In 0.95 2.05 -1.47", "In 2.16 -1.54 0.71", "P -1.59 1.12 2.86", "In -2.80 1.98 0.78", "In 0.82 1.98 2.86", "In -1.60 -1.43 2.86", "P -0.34 -2.34 -3.50", "P 2.09 1.11 -3.51", "P 3.30 -2.33 -1.40", "In 2.06 -1.45 -3.46"]}}, "run_times": ["r²SCAN relaxation of the host alone in the dipole's cell, with a search for lower electronic states, in our DFT code (576 atoms): 53 s on one H200.", "a search of a defect's sites and shapes, with the learned potential PET-OMat, 2 runs (576 atoms): 179 to 487 s each on 16 vCPUs (AMD EPYC 9755, Intel Xeon).", "r²SCAN relaxation of the defect in the dipole's cell, with a search for lower electronic states, in our DFT code, 35 runs (577 atoms): 80 to 261 s each on one H100.", "relaxations with a learned potential, and not DFT, 16 runs (577 atoms): 6 to 19 s each on one shared H100.", "r²SCAN relaxation of the host after the guest has left, in the dipole's cell, with a search for lower electronic states, in our DFT code, 6 runs (576 atoms): 57 to 98 s each on one H100.", "HSE06 single point of the defect in the dipole's cell, with a search for lower electronic states, in our DFT code, 4 runs (577 atoms): 171 to 406 s each on one H100.", "HSE06 single point of the host alone in the dipole's cell, with a search for lower electronic states, in our DFT code (576 atoms): 116 s on one H100.", "r²SCAN relaxation of carriers that the clean core traps, in the dipole's cell, with a search for lower electronic states, in our DFT code, 6 runs (576 atoms): 145 to 476 s each on one H100.", "HSE06 single point of carriers that the clean core traps, in the dipole's cell, with a search for lower electronic states, in our DFT code, 3 runs (576 atoms): 125 to 128 s each on one H100.", "dielectric-dependent r²SCAN hybrid single point of the defect in the dipole's cell, with a search for lower electronic states, in our DFT code (577 atoms): 305 s on one H100.", "dielectric-dependent r²SCAN hybrid single point of the host alone in the dipole's cell, with a search for lower electronic states, in our DFT code (576 atoms): 153 s on one H100.", "r²SCAN relaxation of the host alone in the perfect supercell, with a search for lower electronic states, in our DFT code (576 atoms): 46 s on one H100.", "r²SCAN relaxation of the defect in the perfect supercell, with a search for lower electronic states, in our DFT code, 9 runs (577 atoms): 73 to 210 s each on one H100.", "HSE06 single point of the defect in the perfect supercell, with a search for lower electronic states, in our DFT code, 3 runs (577 atoms): 167 to 693 s each on one H100.", "HSE06 single point of the host alone in the perfect supercell, with a search for lower electronic states, in our DFT code (576 atoms): 111 s on one H200.", "dielectric-dependent r²SCAN hybrid single point of the defect in the perfect supercell, with a search for lower electronic states, in our DFT code (577 atoms): 520 s on one H100.", "dielectric-dependent r²SCAN hybrid single point of the host alone in the perfect supercell, with a search for lower electronic states, in our DFT code (576 atoms): 148 s on one H200."]}